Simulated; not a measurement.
{"formula": "Ho2Zn17", "space_group": "R-3m", "property": "surface energy and work function", "of": {"face": "(1 0 -1 1)", "terminations": ["2 Zn, with Ho at 0.11 Å beneath it as cut", "Zn, with 2 Zn at 0.98 Å beneath it as cut"]}, "method": {"name": "r²SCAN on a slab", "program": "our DFT code", "known_error": "In our r²SCAN tests, work functions were 0.2 eV too low on average and up to 0.7 (37 faces of 16 crystals), and five elements' mean surface energies within 21% of measurement; compounds' are untested."}, "notes": ["The surface stress is rough: in our test on one face of a metal, it went from 0.8 to 1.9 N/m with the mesh and the thickness.", "The cut breaks 24.9 Ho–Zn (3.12 to 3.39 Å) and 24.9 Zn–Zn (2.51 to 2.69 Å) bonds per nm², for the two new faces together.", "The slab's two sides differ, so its energy and stress are their means, and any pair of numbers is in the order of the terminations.", "The slab is bare and stoichiometric. A learned potential (PET-OMat) chose its cut and starting positions, from which r²SCAN relaxed it, with its middle held. A reconstruction may have been missed, and no other thickness was tried.", "The remaining notes are on the crystal's structure and ground state.", "Ho is calculated as trivalent, with its 4f electrons held in the core, so their moment and levels are left out. Its PAW file is pslibrary's, regenerated with an added f projector that was set by agreement with VASP."], "structure": {"cell": {"a": 8.827, "c": 12.944}, "sites": [["Ho", "6c", 0, 0, 0.335], ["Zn", "6c", 0, 0, 0.0994], ["Zn", "9d", 0.5, 0, 0.5], ["Zn", "18f", 0.2967, 0, 0], ["Zn", "18h", 0.1622, 0.8378, 0.4862]], "relaxed_in": "r²SCAN", "starting_structure": "a measured one from the Crystallography Open Database", "slab": {"atoms": 38, "thickness_A": 13.2, "surface_cell": {"a": 6.68, "b": 6.68, "gamma": 97.3}}}, "values": {"mean_surface_energy_J_per_m2": 1.28, "work_function_eV": [4.0, 4.18], "mean_tensile_surface_stress_averaged_over_directions_N_per_m": 0.9, "outer_atoms_move_out_from_slab_middle_A": [{"Zn": -0.03}, {"Zn": -0.22}]}, "ground_state": {"method": "r²SCAN", "program": "our DFT code", "energy_above_hull_meV_per_atom": 0, "magnetic_order_without_4f_moments": "none"}, "notes_on_the_results": {"notes": ["Another cut of this face gives 1.27 J/m², as the mean of its two sides.", "Another cut of this face gives 1.28 J/m²."]}, "run_times": {"this_property": ["The learned potential PET-OMat, first guess at the structure, which DFT may not use (19 atoms): 12 s on 4 vCPUs (AMD EPYC).", "The learned potential PET-OMat, screening and relaxations of candidate slabs, 3 runs (at most 112 atoms): from 38 s (1 face) to 5.3 min (12 faces) on 16 vCPUs, summing to 8.1 min.", "Our DFT code, r²SCAN relaxation in a fixed cell, 7 runs (cell with vacuum): from 1.8 min (38 atoms, 36 k-points, 5 steps) to 4.4 min (57 atoms, 30 k-points, 5 steps) on 16 vCPUs (Intel Xeon), summing to 19 min.", "Our DFT code, r²SCAN single point, 11 runs: from 83 s (57 atoms, 49 k-points, cell with vacuum) to 6.1 min (76 atoms, 45 k-points, cell with vacuum) on 16 vCPUs (Intel Xeon), summing to 31 min.", "Together these used 15 vCPU-hours.", "These runs were for 7 cuts of its faces together."]}}